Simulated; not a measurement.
{"formula": "Mn3Cr3Sb2O16", "space_group": "Cm", "property": "Mössbauer parameters", "of": {"nucleus": "121Sb"}, "method": {"name": "r²SCAN", "program": "dft", "known_error": "In our tests its isomer shifts missed 16 measured ones by 0.5 mm/s on average, and its quadrupole couplings missed 83 measured ones of various elements, three of them Sb's, by 10% in the median."}, "notes": ["The parameters are for atoms at rest. Velocities are for the γ ray of 37.13 keV. They are calculated without the U, on the structure and in the magnetic order that r²SCAN+U gave. The coupling is eQVzz, for the ground level's tabulated quadrupole moment Q of −543 mb (Stone, IAEA, INDC(NDS)-0833, 2021). A site's number counts its element's sites in the structure's order.", "The hyperfine field rests on the calculated magnetic order, leaves out its orbital and dipolar parts, and isn't given as a value. At Sb in Pd₂MnSb it was 15% too large (Phys. Rev. C 13, OSTI 7362589).", "The isomer shift is against InSb, from the density at the nucleus by a straight line that is fitted to the measured shifts of 16 sites. In our tests that line put InSb itself at +0.47 mm/s, and not at zero. How well it ranks similar crystals hasn't been tested.", "Spin–orbit coupling is left out, which can move the gradients at and beside Sb. In our tests it moved some heavy elements' by next to nothing, and Bi's in Bi₂Se₃ by over half.", "The gradients are those of the magnetic state, whose order, uneven filling of the orbitals or slight distortion can give a site a gradient or an asymmetry that the structure's symmetry forbids.", "The remaining notes are on the crystal's structure and ground state.", "In our tests on oxides, the gap in r²SCAN with a U missed measured ones by 0.5 eV on average, and was about as often too wide as too narrow.", "r²SCAN+U can choose the wrong magnetic order, or give one to a crystal that really has none."], "caution": "The crystal's structure or ground state is in some doubt; see the notes after the results.", "structure": {"cell": {"a": 10.054, "b": 5.785, "c": 9.126, "beta": 91.18}, "sites": [["Mn", "2a", 0, 0, 0], ["Mn", "4b", 0.0867, 0.2519, 0.496], ["Cr", "2a", 0.3395, 0, 0.4953], ["Cr", "4b", 0.2534, 0.2552, 0.9932], ["Sb", "2a", 0.5021, 0, 0.2172], ["Sb", "2a", 0.8371, 0, 0.7165], ["O", "2a", 0.0059, 0, 0.6073], ["O", "2a", 0.1645, 0, 0.3985], ["O", "2a", 0.1682, 0, 0.9082], ["O", "2a", 0.3343, 0, 0.1104], ["O", "2a", 0.511, 0, 0.6003], ["O", "2a", 0.6523, 0, 0.3752], ["O", "2a", 0.6905, 0, 0.8662], ["O", "2a", 0.8406, 0, 0.1019], ["O", "4b", 0.0863, 0.2492, 0.1081], ["O", "4b", 0.2521, 0.2469, 0.6092], ["O", "4b", 0.4133, 0.2819, 0.8732], ["O", "4b", 0.4348, 0.2243, 0.3712]], "relaxed_in": "r²SCAN+U (U = 1.7 eV on Mn and 1 eV on Cr)", "starting_structure": "a calculated one from the Materials Project"}, "values": {"sites": {"Sb1": {"isomer_shift_mm_per_s": 7.47, "quadrupole_coupling_mm_per_s": 1.92, "Vzz_1e21_V_per_m2": -4.37, "asymmetry": 0.28, "Vzz_axis": "at 53° to its shortest bond (to O)", "contact_hyperfine_field_T": null}, "Sb2": {"isomer_shift_mm_per_s": 7.28, "quadrupole_coupling_mm_per_s": 2.16, "Vzz_1e21_V_per_m2": -4.93, "asymmetry": 0.38, "Vzz_axis": "at 55° to its shortest bond (to O)", "contact_hyperfine_field_T": null}}, "mean_isomer_shift_mm_per_s": 7.38}, "ground_state": {"method": "r²SCAN+U", "program": "dft", "energy_above_hull_meV_per_atom": 88, "magnetic_order": "ferromagnetic", "kind_of_order_is_decided_in_this_method": false}, "notes_on_the_results": {"notes": ["At Sb1 the calculation gives a contact hyperfine field of +49.9 T, counted as positive along the crystal's net spin moment.", "At Sb2 the calculation gives a contact hyperfine field of +61.2 T, counted as positive along the crystal's net spin moment.", "By Löwdin's projections, Sb1's valence shell holds 1.02 s and 1.74 p electrons, of which the p orbital along the axis of Vzz holds 0.60 electrons, and the two across it 0.57 each on average; Sb2's valence shell holds 1.02 s and 1.74 p electrons, of which the p orbital along the axis of Vzz holds 0.60 electrons, and the two across it 0.57 each on average. These counts move charge from anions to cations, so they compare only between sites with like neighbours, and to about 0.03 electron. In our tests an imbalance of under 0.2 electron followed the gradient poorly. In a few test crystals an s electron was worth about −19 mm/s of shift, and a p electron +1.", "The remaining notes are on the crystal's structure and ground state.", "The magnetic order is undecided, since the lowest states are too close to rank with confidence.", "The electrons with a U may settle in several states, and this is the lowest that a search found in this cell."]}, "run_times": {"this_property": ["r²SCAN single point, 3 runs (24 atoms, spin-polarised): from 37 s (48 k-points) to 3.0 min (360 k-points) on 16 vCPUs (AMD EPYC), summing to 6.5 min.", "r²SCAN single point with electric field gradients, 2 runs (24 atoms, spin-polarised): 3.2 min (360 k-points) and 5.2 min (726 k-points) on 16 vCPUs (AMD EPYC).", "Together these used 4.0 vCPU-hours."]}}